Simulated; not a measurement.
{"formula": "NH4Li2Be2F7", "space_group": "Pnma", "property": "band gap", "method": {"name": "HSE06, without phonons or spin–orbit coupling, but for the values that name the coupling", "program": "dft"}, "notes": ["Coordinates of k are in the reciprocal axes of the conventional cell."], "values": {"band_gap_eV": 9.62, "gap_type": "direct", "valence_top_at": "Γ", "conduction_bottom_at": "Γ", "least_direct_gap_eV": 9.62, "band_gap_with_spin_orbit_eV": 9.62}, "structure": {"cell": {"a": 10.065, "b": 11.957, "c": 4.85}, "sites": [["Li", "8d", 0.1561, -0.0004, 0.1857], ["Be", "8d", 0.093, 0.1328, 0.6829], ["N", "4c", 0.3522, 0.25, 0.2377], ["H", "4c", 0.2506, 0.25, 0.2533], ["H", "4c", 0.3939, 0.25, 0.4303], ["H", "8d", 0.1165, 0.6814, 0.6302], ["F", "4c", 0.1487, 0.25, 0.7839], ["F", "8d", 0.0544, 0.6247, 0.2395], ["F", "8d", 0.1092, 0.1263, 0.3692], ["F", "8d", 0.1754, 0.0382, 0.8194]], "relaxed_in": "r²SCAN", "starting_structure": "a measured one from the Crystallography Open Database"}, "ground_state": {"method": "r²SCAN", "program": "dft", "energy_above_hull_meV_per_atom": 0, "band_gap_eV": 8.15, "magnetic_order": "none"}, "notes_on_the_results": {"notes": ["The valence bands are as high at the zone-boundary point k = (0, 0.5, 0.5), to within 0.01 eV.", "Spin–orbit coupling doesn't change the gap in r²SCAN on this structure, and so is taken not to change HSE06's."], "on_the_method": {"known_error": "In our tests on 19 halides to which it gave over 6 eV, HSE06 was 2 eV narrower than the measured gap on average."}}, "run_times": {"this_property": ["HSE06 single point with band energies (64 atoms, 8 k-points, bands at 5 k-points): 54 s on 16 vCPUs (AMD EPYC).", "r²SCAN+SOC single point with band energies (64 atoms, 16 k-points, with a search for the band edges over many further k-points): 35 s on 16 vCPUs (AMD EPYC).", "Together these used 24 vCPU-minutes.", "Of these, the runs added for a study of the band edges with spin–orbit coupling (methods run: r²SCAN+SOC) used 9.3 vCPU-minutes.", "A calculation may also rest on runs that weren't added for it."]}}